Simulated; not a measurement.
{"formula": "K2PbSnBr6", "space_group": "R3", "property": "orbital make-up of the electronic states", "method": {"name": "r²SCAN+rVV10, with Löwdin's projections of the states", "program": "our DFT code", "known_error": "In our tests on 61 crystals, our DFT code and VASP agreed within 0.05 eV on a centre and 1 point on a share nine times in ten, but another choice of orbitals often changes a share by 10 to 60% of itself, and typically moves a centre by 0.1 eV, or by 0.3 for an early metal's d and 0.7 for a metal's p."}, "notes": ["Our DFT code projects the states on free atoms' orbitals, made orthogonal by Löwdin's method, and our own script averages over energy, so counts and shares are approximate.", "A shell's centre is the mean energy of the middle 80% of its filled states, over all its element's atoms, and its marks are the means around their 10% and 90% points. Its count includes its share of the bonds, so a formally empty shell has one too.", "Energies are from the valence-band top, and states are counted down to −17 eV. A shell may have gaps between its marks, so its centre is a mean and needn't be a level. Weight in a distant band can pull a mark far out, and the centre too.", "The shares of the highest filled and the lowest empty state are means over any states that are degenerate with them. Those within 0.3 eV can differ, since a flatter band nearby can outweigh that state.", "The rest of the states lies in shells that aren't named, such as most elements' outer s, or in no orbital, as between the atoms. Most metals' empty p shells aren't projected on, so their neighbours' counts and shares take in part of that weight.", "These states are calculated without spin–orbit coupling, which would split Br 4p, Pb 6p and Sn 5p.", "The remaining notes are on the crystal's structure and ground state.", "Without spin–orbit coupling, the gap in r²SCAN+rVV10 of a halide of Tl or Pb is typically about 10% too narrow.", "With spin–orbit coupling a gap in r²SCAN+rVV10 is usually too narrow, so it needn't be nearer the real one than the gap without."], "structure": {"cell": {"a": 8.012, "c": 19.781}, "sites": [["K", "3a", 0, 0, 0], ["K", "3a", 0, 0, 0.4992], ["Pb", "3a", 0, 0, 0.2146], ["Sn", "3a", 0, 0, 0.7137], ["Br", "9b", 0.065, 0.3518, 0.7884], ["Br", "9b", 0.069, 0.7107, 0.29]], "relaxed_in": "r²SCAN+rVV10", "starting_structure": "a calculated one from the Alexandria database"}, "values": {"filled_shells": {"K 3p": {"electrons_per_atom": 6.0, "centre_eV": -13.29, "lower_mark_eV": -13.4, "upper_mark_eV": -13.2}, "Pb 6s": {"electrons_per_atom": 2.0, "centre_eV": -7.37, "lower_mark_eV": -8.7, "upper_mark_eV": -1.7}, "Pb 6p": {"electrons_per_atom": 1.4, "centre_eV": null, "lower_mark_eV": null, "upper_mark_eV": -2.1}, "Sn 5s": {"electrons_per_atom": 1.9, "centre_eV": -5.32, "lower_mark_eV": -7.8, "upper_mark_eV": -0.6}, "Sn 5p": {"electrons_per_atom": 1.5, "centre_eV": null, "lower_mark_eV": null, "upper_mark_eV": -2.6}, "Br 4p": {"electrons_per_atom": 5.5, "centre_eV": -2.52, "lower_mark_eV": -3.9, "upper_mark_eV": -1.7}}, "shares_within_0.3_eV_of_the_valence_band_top_percent": {"Br 4p": 61, "Sn 5s": 22, "Pb 6s": 8, "Pb 6p": 3, "Sn 5p": 2, "the rest": 2}, "shares_within_0.3_eV_of_the_conduction_band_bottom_percent": {"Pb 6p": 40, "Sn 5p": 39, "Br 4p": 8, "the rest": 13}, "shares_of_the_highest_filled_state_percent": {"Br 4p": 62, "Sn 5s": 22, "Pb 6s": 10, "Sn 5p": 2, "Pb 6p": 2, "the rest": 2}, "shares_of_the_lowest_empty_state_percent": {"Pb 6p": 42, "Sn 5p": 42, "Br 4p": 5, "the rest": 11}}, "ground_state": {"method": "r²SCAN+rVV10", "program": "our DFT code", "energy_above_hull_meV_per_atom": 41, "magnetic_order": "none"}, "notes_on_the_results": {"notes": ["Part of Pb 6p lies far down, among the s bands, which pull its lower mark down to −14.8 eV, and can pull its centre too, which comes out at −4.70 eV, so neither is given as a value.", "Part of Sn 5p lies far down, among the s bands, which pull its lower mark down to −14.8 eV, and can pull its centre too, which comes out at −4.74 eV, so neither is given as a value.", "The highest energy at which K 3p holds most of the states is −13.23 eV, and the next band begins 4.80 eV above that."]}, "run_times": {"this_property": ["Our DFT code, r²SCAN+rVV10 single point with density of states (10 atoms, 4×4×4 k-mesh, 9×9×9 k-mesh for the density of states): 61 s on 16 vCPUs (Intel Xeon)."]}}